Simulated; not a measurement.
{"property": "adsorption energy", "adsorbate": "HfCl4", "adsorbate_name": "hafnium tetrachloride", "adsorbate_formula": "Cl4Hf", "surface": "θ-TaN(0001), with a full layer of NH in the places of the next N", "series": ["Adsorption of compounds of Hf on θ-TaN(0001), with a full layer of NH in the places of the next N, changing the ligands", "Adsorption of the compounds MCl4 on θ-TaN(0001), with a full layer of NH in the places of the next N, changing the central atom M", "Adsorption of HfCl4 on NHx-ended nitrides, changing the nitride"], "definition": "The energy of the slab with one adsorbate, less those of the relaxed clean slab and the free adsorbate, so that a negative one means binding. It has no zero-point, thermal or spin–orbit term.", "method": "Plane-wave PAW DFT, with a dipole correction and Gaussian smearing of 0.2 eV, extrapolated to none. r²SCAN+rVV10 relaxed the slabs at a cutoff of 570 eV with a shifted 2×2 mesh, and their energies are single points with a shifted 3×3 mesh. rev-vdW-DF2 and vdW-DF2 each relaxed the lowest structure and its references again, with no search of its own (so a looser form may be lower in it) and with the slab scaled to its own lattice, at 510 eV (570 for vdW-DF2). The free adsorbate is in a box, at Γ with 0.01 eV of smearing. The DFT code's cutoffs are the middle of a smooth edge, and its single points have its search for lower electronic states. The slab's runs have no spin.", "slab": "The slab was cut from the bulk crystal, with 7 atomic layers, and Ta outermost on both sides. The lowest 3 are held at the bulk's places. Its cell has 48 Ta, 48 N and 12 H, and one adsorbate on one side, which is 1.12 per nm².", "search": "The learned potential PET-MAD with D3 and another learned potential proposed poses from 208 starts and 48 further moves. DFT took a few steps in 9 trials, and went on to relax 1. The search was for the whole molecule, and didn't look for its reactions, whose products may lie much lower. Starts were put in contact, so a barrier may lie between the gas and a structure here.", "known_errors": "This sort of face wasn't checked against measurements. On others r²SCAN+rVV10 mostly bound small adsorbates too strongly, with mean errors of 23% for atoms, radicals and CO on bare metals, 31% for other molecules there and 41% on bare conducting compounds. Against the RPA on its own structures, on Cu, Ru, Mo and TiN, r²SCAN+rVV10 bound molecules more strongly by 0.42 eV on average (44%, in 38 cases), and atoms and radicals by 0.45 eV (12%, in 17). rev-vdW-DF2 did so by 21% and 13%. In 70 random cases, two searches that were at least as thorough as this one differed by over 0.05 eV in five (by up to 1.2 eV, or about 50%), and in a sixth only one of them found a minimum with the molecule whole. So a lower structure is missed in a few per cent or more. In 25 cases, 1.3 to 2 times the area moved the energy by 0.02 eV on average (1%), and 0.19 at most. On ten metallic faces two more held layers moved CO's and O's energies by 0.06 eV on average (2%), and by 0.13 at most.", "notes": ["θ-TaN has the structure of WC, and isn't the usual hexagonal phase, ε. Barrier films are mostly cubic or amorphous. The full, ordered layer is an idealised ending."], "adsorption_energy_eV": {"r²SCAN+rVV10": -1.46, "rev-vdW-DF2": -1.13, "vdW-DF2": -0.42}, "agreement": "The 3 functionals agree on the sign. They span 1.04 eV, or 71% of r²SCAN+rVV10's value.", "log10_of_the_desorption_rate_per_s": {"about": "Only an estimate, which takes the binding energy for the barrier. Its prefactor of 1e16 per second is assumed, and could be off by two or three powers of ten. Each 0.1 eV of error in the energy is about another, and r²SCAN+rVV10 mostly binds too strongly, so the true rate is probably higher, and may lie outside the range. A reaction may come first.", "150 °C": {"r²SCAN+rVV10": -1, "range_over_the_functionals": [-1, 11]}, "300 °C": {"r²SCAN+rVV10": 3, "range_over_the_functionals": [3, 12]}}, "in_r²SCAN+rVV10": {"geometry": {"about": "A bond here is a distance within 0.4 Å of the sum of two covalent radii, or 0.3 Å with H.", "binding": "Its Hf is bonded to 2 N of the surface. It accepts 7 hydrogen bonds.", "bonds_to_the_surface": {"adsorbate Hf (which had bonds to 4 Cl) to surface N (which had bonds to 1 H and 3 Ta)": {"ang": [2.28, 2.28], "bond_index_ICOBI": [0.45, 0.45]}}, "hydrogen_bonds_ang": [{"surface N–H···Cl": 2.3}, {"surface N–H···Cl": 2.3}, {"surface N–H···Cl": 2.34}, {"surface N–H···Cl": 2.34}, {"surface N–H···Cl": 2.46}, {"surface N–H···Cl": 2.46}], "height_of_its_lowest_Hf_over_the_outermost_N_ang": 1.88, "its_most_changed_bonds_free_and_adsorbed_ang": {"Hf–Cl": [[2.3, 2.467], [2.3, 2.467], [2.3, 2.45], [2.3, 2.45]]}, "largest_move_in_the_slab_but_for_H_ang": {"N": 0.13}, "shortest_distance_to_its_periodic_images_ang": 5.87}, "parts_of_the_energy_eV": {"straining_the_slab": 1.07, "straining_the_adsorbate": 3.3, "between_its_periodic_images_without_the_slab": 0.06, "joining_the_two_in_those_shapes": -5.89}, "rVV10's_term_within_the_whole_eV": -0.73, "bader_charges_e": {"net_on_the_adsorbate's_atoms": -0.19, "at_its_closest_bonds_before_and_after": {"adsorbate Hf (which had bonds to 4 Cl)": [2.39, 2.48], "surface N (which had bonds to 1 H and 3 Ta)": [-1.43, -1.57]}}, "dipole_of_the_free_adsorbate_debye": 0.01, "work_function_clean_and_covered_eV": [2.97, 6.31], "vibrations": {"about": "Harmonic and unscaled. The slab is fixed but for atoms bonded to the adsorbate (unless 6.5 or more times as heavy as their partner), so some modes are partly the slab's. The zero-point change is with all of it fixed. The adsorbed list has only modes with over 12% of their kinetic energy on the adsorbate, so it may lack the Hf–N stretching against the surface, in which mostly the slab's lighter atom moves. Modes against the surface are rough, and those under 100 cm⁻¹ aren't listed.", "free_per_cm": [398, 396, 396, 383, 103, 103, 103, 103, 103], "adsorbed_per_cm": [307, 288, 278, 247, 193, 178, 168, 154, 126, 125, 106, 104], "change_of_zero_point_energy_on_adsorption_eV": 0.02}, "structure": {"about": "In Å, from the slab's nearest atom, with z along the outward normal.", "cell_ang": [[10.15, 0.0, 0.0], [-5.075, 8.79, 0.0], [0.0, 0.0, 32.0]], "adsorbate": ["Hf -1.30 0.56 1.78", "Cl 0.90 1.20 2.68", "Cl -1.86 2.79 2.68", "Cl -3.50 -0.03 2.69", "Cl -0.72 -1.64 2.69"], "nearest_atoms_of_the_slab": ["N 0.00 0.00 0.00", "N -2.44 1.41 0.00", "H -4.93 0.00 0.89", "H 0.02 -2.86 0.89", "H -2.88 2.00 0.73", "H 0.73 -0.09 0.73", "H -2.44 4.37 0.89", "H 2.56 1.49 0.89", "H -2.58 -1.66 0.89", "H 0.13 3.05 0.90", "N -2.49 -1.48 -0.11", "N 0.06 -2.94 -0.13", "N -5.02 -0.01 -0.13", "Ta -0.77 1.49 -1.32", "N -2.47 4.40 -0.13", "N 2.61 1.47 -0.13", "N 0.08 2.97 -0.11", "H -5.03 2.96 0.90", "H 2.63 -1.47 0.90", "H -2.47 -4.38 0.90", "H -5.00 -2.92 0.90", "Ta -0.79 -1.45 -1.33", "Ta -3.31 0.00 -1.34"]}}, "as_the_other_functionals_relaxed_it": {"rev-vdW-DF2": {"lattice_longer_by_percent": 0.3, "bond_from_its_Hf_to_N_ang": 2.29}, "vdW-DF2": {"lattice_longer_by_percent": 2.7, "binding": "Its Hf is bonded to 2 N of the surface. It accepts 6 hydrogen bonds.", "bond_from_its_Hf_to_N_ang": 2.38}}, "orbital_levels_from_the_vacuum_eV": {"about": "An empty level within 1.2 eV of the vacuum is left out.", "r²SCAN+rVV10": {"free_adsorbate": {"highest_filled": -8.66, "lowest_empty": -2.77}}}, "runs_below": "They are those on the slab with its adsorbate, and any that ran out of memory. The references' had like inputs, and are left out with their warnings. The first steps were stopped after six on purpose, which the DFT code can call a failure.", "run_times": ["relaxations with a learned potential, and not DFT (113 atoms): 12 s on one shared H100.", "search for poses with the learned potential PET-MAD-S 1.6.0 and D3 (113 atoms): 1,142 s on 16 vCPUs (AMD EPYC).", "r²SCAN+rVV10 first steps from several poses in the DFT code, 3 runs (113 atoms): 286 to 1,336 s each on 8 vCPUs (AMD EPYC).", "r²SCAN+rVV10 relaxation (113 atoms): 146 s on 8 vCPUs (AMD EPYC).", "r²SCAN+rVV10 forces at displaced structures, for vibrations, in the DFT code (113 atoms): 4,551 s on 8 vCPUs (AMD EPYC).", "run in the DFT code that needed more memory, 2 runs: 1,282 to 1,332 s each on 8 vCPUs (AMD EPYC).", "r²SCAN+rVV10 single point (113 atoms): 819 s on 16 vCPUs (AMD EPYC).", "rev-vdW-DF2 relaxation (113 atoms): 249 s on 8 vCPUs (AMD EPYC).", "rev-vdW-DF2 single point (113 atoms): 250 s on 8 vCPUs (AMD EPYC).", "vdW-DF2 relaxation (113 atoms): 424 s on 8 vCPUs (AMD EPYC).", "vdW-DF2 single point (113 atoms): 277 s on 8 vCPUs (AMD EPYC)."]}